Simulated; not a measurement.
{"material": "amorphous SiO₂/largely crystalline HfO₂ with an oxide layer of 75% Ta and 25% In", "family": "dipole layers between amorphous silica and largely crystalline hafnia", "design": {"dopant": "In", "codopant": "Ta", "share": 75}, "added_cations_1e14_per_cm2": {"In": 1.81, "Ta": 5.44}, "method": "Learned potentials made this structure. NEP89 quenched the two films, and PET-MAD relaxed them, and then, with every mass set to 25 u, melted the middle of the stack at 5000 K, held it at 3200 K for 4.5 ps, cooled it to 1400 K in 9 ps and then to 100 K, and relaxed it. r²SCAN at 500 eV (PAW, Γ point, dipole correction) then relaxed it for up to 12 steps, towards 0.12 eV/Å. Atoms tagged 0 stayed where the potentials put them, and those tagged 2 moved as one body. The undoped stacks' and crystalline oxides' values were calculated beforehand in the DFT code, with the same PAW files. A threshold shift is the vacuum step of a blank, which is the same stack with a layer of HfO₂, less this stack's.", "check_against_measurements": "This method missed its check: for six elements, differences between mean shifts were 0.32 V off, where 0.25 was allowed and predicting no change gives 0.44. That supports a large change's direction, and not its size. The other quantities are unchecked. No measured shift was compared for In.", "limits": "There is no silicon channel, gate metal or fixed charge, and the layer was put at the interface by hand. The potentials have no explicit long-range electrostatics. PET-MAD's energies favour large dipoles more than r²SCAN's do, so it probably exaggerates differences between layers. The slab's free faces can set its gap. The melt's height is fixed by an assumed volume for each oxide, which the added thickness mostly repeats.", "note": "This is one small glass. Its step scatters from glass to glass by 0.6 to 1.2 V, depending on the layer, so only the mean of many is a prediction. A state's shares are as the DFT code divides it among the atoms, and another division would give other shares.", "zero_of_the_shifts": "The blank only adds HfO₂ to HfO₂, which should shift nothing, yet its vacuum step lies 0.26 ± 0.05 V from that of the stack with no layer, for an unknown cause. So the zero of these shifts is unsure by about that much, and those from the blank were mostly more negative than the measured ones. This layer's mean shift is negative from the blank and positive from the stack with no layer, so the calculation doesn't show which way it moves a threshold.", "threshold_shift_of_all_cells_V": {"mean": -0.148, "standard_error": 0.063, "cells": 125, "mean_from_the_stack_with_no_layer": 0.108}, "r2SCAN": {"vacuum_step_hafnia_less_silica_eV": -1.303, "slab_gap_eV": 3.641, "highest_filled_state_shares": {"O": 0.95, "Si": 0.0, "Hf": 0.04, "In": 0.0, "Ta": 0.0}, "lowest_empty_state_shares": {"O": 0.49, "Si": 0.03, "Hf": 0.03, "In": 0.26, "Ta": 0.19}, "threshold_shift_V": -0.337, "largest_force_left_eV_per_angstrom": 0.153, "dopants": {"In": {"effective_coordination_number": 3.79, "oxygen_bond_angstrom": 2.04, "share_of_its_oxygens_on_Si": 0.5, "share_of_its_oxygens_on_Hf": 0.25}, "Ta": {"effective_coordination_number": 4.87, "oxygen_bond_angstrom": 1.923, "share_of_its_oxygens_on_Si": 0.24, "share_of_its_oxygens_on_Hf": 0.56}}, "Si_O_Si_bridges": 43, "oxygens_on_one_Si": 10, "O_O_bonds": 0}, "HSE06_on_that_structure": {"vacuum_step_hafnia_less_silica_eV": -1.381, "slab_gap_eV": 4.716}, "structure_from_the_learned_potentials": {"cell_angstrom": [10.5, 10.5, 30.0], "elements": "O O Si O Si O Si O O O O Si O Si O O Si O O O O O O Si O O O O Si O O O Si Si Si O O Si O O Si O Si O O Si Si O O Si O Si Si O Si Si O O O O O O O O O O O Si O O Si Si O O Hf Hf O O O Hf Hf O O O O Hf Hf O Hf O Hf Hf O O O O O O O Hf Hf O O O O O O O O O Hf Hf O O O Hf Hf O O Hf O Hf O O O O Hf O Hf Hf O Hf Hf O O O O O Hf O Hf O O O O O O O In O Ta O O O O O O O Ta Ta Ta Ta O In O O O Ta O O", "tags": "00001100111011010101000000110000100001011011001110101111010001100100101011122122111212212221211121221111211112211212122221222111222112221212122111111111111111111111111111", "positions_angstrom": [[2.664, 7.051, 7.712], [5.564, 3.476, 8.184], [6.219, 0.589, 7.214], [2.446, 10.055, 9.124], [2.25, 1.769, 13.503], [7.68, 10.408, 10.83], [6.163, 3.412, 6.683], [1.375, 8.033, 5.679], [6.475, 0.259, 13.205], [7.028, 6.645, 10.319], [8.676, 7.171, 12.294], [8.824, 4.387, 7.501], [2.654, 2.264, 15.0], [4.269, 3.276, 12.033], [7.292, 1.156, 8.326], [0.631, 5.326, 11.858], [5.41, 6.345, 6.19], [0.463, 8.129, 13.168], [6.736, 7.254, 5.88], [1.189, 8.07, 10.456], [0.376, 8.959, 7.931], [8.032, 5.595, 8.181], [9.531, 3.603, 8.741], [0.558, 3.048, 8.763], [3.46, 4.846, 8.762], [6.916, 9.828, 6.479], [3.596, 1.913, 12.579], [4.753, 3.4, 10.527], [0.179, 8.973, 6.332], [4.008, 6.889, 5.496], [3.392, 2.081, 8.784], [5.607, 4.732, 5.866], [1.466, 3.922, 11.727], [7.649, 8.38, 6.671], [3.836, 6.4, 8.639], [9.908, 4.815, 6.361], [5.872, 1.86, 6.217], [7.837, 0.942, 13.878], [5.21, 6.528, 7.788], [4.127, 6.986, 10.169], [7.214, 3.298, 12.149], [7.77, 8.082, 8.282], [4.693, 7.434, 11.66], [9.578, 6.818, 9.887], [9.162, 8.438, 6.034], [3.307, 0.58, 8.161], [8.133, 6.822, 9.176], [8.019, 2.426, 13.231], [7.855, 4.771, 12.08], [0.934, 4.253, 6.255], [1.117, 2.813, 12.863], [4.21, 3.451, 9.047], [7.061, 1.202, 9.965], [5.555, 0.853, 10.611], [0.991, 9.369, 9.417], [6.226, 10.259, 11.662], [0.987, 2.714, 5.634], [3.017, 4.35, 12.043], [1.383, 4.032, 7.785], [1.86, 5.415, 5.622], [4.829, 0.07, 7.91], [1.149, 3.229, 10.277], [7.449, 2.618, 10.672], [2.594, 0.757, 6.706], [7.766, 3.491, 6.702], [5.695, 3.487, 12.771], [0.278, 0.039, 5.826], [2.464, 6.873, 6.092], [5.402, 8.898, 11.56], [0.528, 1.597, 8.015], [7.375, 6.292, 11.86], [1.073, 1.298, 6.485], [3.99, 3.518, 17.547], [2.145, 10.493, 17.337], [8.593, 5.246, 20.436], [2.398, 8.749, 24.084], [0.927, 8.752, 22.69], [9.984, 3.488, 20.782], [8.898, 8.76, 22.483], [2.4, 1.747, 24.083], [8.534, 8.77, 20.225], [10.014, 0.213, 20.589], [7.444, 3.65, 20.057], [1.252, 0.0, 24.504], [7.773, 1.275, 15.515], [2.399, 5.245, 24.081], [10.316, 3.498, 22.968], [4.643, 1.653, 19.147], [7.652, 5.25, 24.068], [3.697, 6.998, 24.453], [5.062, 6.999, 22.978], [3.186, 1.777, 20.461], [3.696, 10.498, 24.459], [9.546, 2.226, 18.42], [5.024, 7.449, 16.477], [10.284, 9.309, 15.859], [8.899, 1.749, 22.486], [7.162, 1.56, 18.542], [0.93, 5.248, 22.685], [5.06, 10.499, 22.98], [6.174, 7.114, 18.182], [2.508, 8.21, 15.532], [7.236, 8.875, 18.602], [7.525, 6.873, 20.05], [3.644, 8.753, 22.498], [2.27, 3.626, 20.604], [10.061, 6.909, 20.801], [4.687, 8.55, 18.828], [5.067, 10.383, 17.147], [6.174, 8.75, 22.684], [5.063, 3.498, 22.977], [3.577, 5.329, 20.389], [1.996, 5.424, 18.936], [6.176, 1.747, 22.691], [9.883, 5.329, 18.786], [10.317, 6.999, 22.966], [3.489, 8.623, 20.475], [8.949, 7.002, 24.436], [6.506, 10.497, 24.502], [7.651, 8.75, 24.069], [8.902, 5.251, 22.483], [3.57, 9.166, 17.109], [1.252, 3.499, 24.504], [8.947, 0.002, 24.446], [3.648, 1.746, 22.497], [4.755, 3.591, 20.805], [0.812, 3.612, 19.132], [7.491, 0.023, 20.512], [7.654, 1.748, 24.074], [10.314, 0.002, 22.971], [3.696, 3.495, 24.453], [5.884, 10.43, 19.012], [8.617, 1.727, 20.254], [6.176, 5.25, 22.683], [6.507, 3.503, 24.499], [1.254, 6.996, 24.499], [9.81, 6.409, 15.031], [8.947, 3.501, 24.439], [1.023, 10.307, 18.938], [3.648, 5.245, 22.497], [5.67, 3.383, 18.853], [0.93, 1.75, 22.689], [6.508, 7.001, 24.497], [4.82, 10.286, 20.838], [6.735, 3.605, 17.117], [0.509, 6.898, 17.136], [9.159, 3.862, 16.264], [7.823, 6.366, 17.18], [0.111, 10.243, 12.376], [10.148, 8.669, 18.998], [0.596, 7.934, 15.223], [3.56, 7.397, 12.801], [0.088, 10.335, 10.351], [3.126, 5.186, 15.232], [1.116, 3.857, 17.07], [5.883, 6.54, 12.472], [4.707, 6.996, 20.952], [2.148, 7.023, 20.746], [2.753, 3.695, 16.23], [9.467, 5.686, 16.718], [0.858, 6.986, 19.247], [10.492, 7.055, 11.57], [2.288, 10.343, 20.499], [4.047, 6.941, 14.709], [1.571, 1.784, 19.141], [5.178, 5.447, 18.918], [2.158, 8.413, 18.726], [8.124, 2.42, 16.975], [9.061, 0.002, 13.578], [1.706, 0.29, 13.47]]}, "structure_after_r2SCAN": {"cell_angstrom": [10.5, 10.5, 30.0], "elements": "O O Si O Si O Si O O O O Si O Si O O Si O O O O O O Si O O O O Si O O O Si Si Si O O Si O O Si O Si O O Si Si O O Si O Si Si O Si Si O O O O O O O O O O O Si O O Si Si O O Hf Hf O O O Hf Hf O O O O Hf Hf O Hf O Hf Hf O O O O O O O Hf Hf O O O O O O O O O Hf Hf O O O Hf Hf O O Hf O Hf O O O O Hf O Hf Hf O Hf Hf O O O O O Hf O Hf O O O O O O O In O Ta O O O O O O O Ta Ta Ta Ta O In O O O Ta O O", "tags": "00001100111011010101000000110000100001011011001110101111010001100100101011122122111212212221211121221111211112211212122221222111222112221212122111111111111111111111111111", "positions_angstrom": [[2.664, 7.051, 7.712], [5.564, 3.476, 8.184], [6.219, 0.589, 7.214], [2.446, 10.055, 9.124], [2.058, 1.728, 13.41], [7.655, 10.42, 10.806], [6.163, 3.412, 6.683], [1.375, 8.033, 5.679], [6.306, 0.173, 13.089], [6.94, 6.538, 10.265], [8.533, 7.143, 12.194], [8.824, 4.387, 7.501], [2.342, 2.223, 14.931], [4.186, 3.207, 12.037], [7.292, 1.156, 8.326], [0.595, 5.356, 11.86], [5.41, 6.345, 6.19], [0.169, 8.225, 13.088], [6.736, 7.254, 5.88], [1.078, 8.143, 10.475], [0.376, 8.959, 7.931], [8.032, 5.595, 8.181], [9.531, 3.603, 8.741], [0.558, 3.048, 8.763], [3.46, 4.846, 8.762], [6.916, 9.828, 6.479], [3.446, 1.863, 12.543], [4.706, 3.395, 10.546], [0.179, 8.973, 6.332], [4.008, 6.889, 5.496], [3.392, 2.081, 8.784], [5.607, 4.732, 5.866], [1.415, 3.952, 11.714], [7.649, 8.38, 6.671], [3.836, 6.4, 8.639], [9.908, 4.815, 6.361], [5.872, 1.86, 6.217], [7.653, 0.807, 13.782], [5.21, 6.528, 7.788], [4.056, 7.0, 10.119], [7.129, 3.236, 12.148], [7.77, 8.082, 8.282], [4.603, 7.443, 11.585], [9.531, 6.817, 9.85], [9.162, 8.438, 6.034], [3.307, 0.58, 8.161], [8.076, 6.809, 9.173], [7.964, 2.273, 13.131], [7.71, 4.733, 12.15], [0.934, 4.253, 6.255], [0.972, 2.828, 12.794], [4.21, 3.451, 9.047], [7.041, 1.219, 9.941], [5.518, 0.842, 10.516], [0.963, 9.414, 9.4], [6.151, 10.218, 11.541], [0.987, 2.714, 5.634], [2.972, 4.328, 12.077], [1.383, 4.032, 7.785], [1.86, 5.415, 5.622], [4.829, 0.07, 7.91], [1.165, 3.259, 10.258], [7.391, 2.64, 10.637], [2.594, 0.757, 6.706], [7.766, 3.491, 6.702], [5.613, 3.336, 12.794], [0.278, 0.039, 5.826], [2.464, 6.873, 6.092], [5.381, 8.848, 11.389], [0.528, 1.597, 8.015], [7.238, 6.241, 11.829], [1.073, 1.298, 6.485], [3.108, 3.713, 17.442], [1.864, 10.603, 16.945], [7.887, 5.314, 19.995], [1.622, 8.797, 23.631], [0.152, 8.8, 22.238], [9.264, 3.539, 20.357], [8.122, 8.808, 22.03], [1.624, 1.795, 23.63], [7.904, 8.882, 19.816], [9.25, 0.234, 20.092], [6.733, 3.74, 19.62], [0.476, 0.048, 24.052], [7.378, 1.117, 15.367], [1.623, 5.293, 23.628], [9.54, 3.546, 22.515], [3.97, 1.686, 18.659], [6.876, 5.298, 23.615], [2.921, 7.046, 24.001], [4.286, 7.047, 22.525], [2.465, 1.736, 19.959], [2.92, 10.546, 24.006], [8.855, 2.387, 18.015], [4.488, 7.458, 16.154], [10.034, 9.519, 16.119], [8.123, 1.797, 22.033], [6.527, 1.63, 18.2], [0.155, 5.296, 22.232], [4.284, 10.547, 22.528], [5.599, 7.161, 17.885], [1.947, 8.162, 15.24], [6.646, 8.954, 18.214], [6.823, 6.945, 19.672], [2.868, 8.801, 22.045], [1.552, 3.586, 20.184], [9.329, 6.966, 20.386], [4.085, 8.661, 18.452], [4.685, 10.39, 16.682], [5.398, 8.798, 22.232], [4.287, 3.546, 22.525], [2.88, 5.332, 19.939], [1.293, 5.446, 18.572], [5.4, 1.795, 22.238], [9.214, 5.398, 18.377], [9.541, 7.048, 22.514], [2.752, 8.701, 20.014], [8.173, 7.05, 23.983], [5.73, 10.545, 24.05], [6.875, 8.799, 23.617], [8.126, 5.299, 22.03], [3.177, 9.209, 16.664], [0.476, 3.547, 24.052], [8.171, 0.05, 23.994], [2.872, 1.794, 22.044], [4.036, 3.622, 20.371], [0.114, 3.644, 18.735], [6.748, 0.082, 20.169], [6.878, 1.796, 23.621], [9.538, 0.05, 22.518], [2.92, 3.543, 24.001], [5.257, 10.507, 18.636], [7.916, 1.768, 19.854], [5.4, 5.298, 22.231], [5.731, 3.551, 24.046], [0.478, 7.045, 24.046], [9.144, 6.7, 14.787], [8.171, 3.549, 23.986], [0.391, 10.313, 18.191], [2.872, 5.293, 22.045], [4.983, 3.441, 18.453], [0.154, 1.798, 22.236], [5.732, 7.049, 24.045], [4.02, 10.406, 20.402], [5.927, 3.545, 16.651], [-0.05, 6.888, 16.778], [8.365, 3.95, 15.771], [7.203, 6.354, 16.863], [-0.142, 10.278, 12.235], [9.521, 8.688, 18.593], [0.04, 8.108, 15.166], [3.37, 7.506, 12.6], [0.028, 10.438, 10.236], [2.492, 5.159, 14.906], [0.307, 3.994, 16.608], [5.732, 6.514, 12.404], [3.953, 7.04, 20.486], [1.414, 7.112, 20.354], [2.042, 3.756, 15.986], [8.84, 5.696, 16.336], [0.182, 7.048, 18.878], [10.382, 7.063, 11.537], [1.507, 10.369, 19.937], [3.499, 6.859, 14.473], [0.863, 1.817, 18.567], [4.566, 5.501, 18.529], [1.52, 8.414, 18.233], [7.449, 2.497, 16.624], [8.891, -0.165, 13.597], [1.481, 0.267, 13.33]]}, "run_times": ["melt and quench of 2 cells with the learned potential PET-MAD, 64 runs (170 atoms): 2,376 to 5,275 s each on 4 vCPUs (AMD EPYC, Intel Xeon).", "r²SCAN relaxation, 128 runs (170 atoms): 103 to 959 s each on 16 vCPUs (AMD EPYC, Intel Xeon).", "HSE06 single point, 4 runs (170 atoms): 453 to 756 s each on 16 vCPUs (AMD EPYC, Intel Xeon)."]}